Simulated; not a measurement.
{"formula": "NaMnO2", "space_group": "Pmmn", "property": "lattice thermal conductivity", "of": {"temperature_K": 300}, "method": {"name": "the phonons' Boltzmann equation with three-phonon, four-phonon and isotope scattering but none by spins, and wave-like tunnelling between branches, on forces from r²SCAN+U", "program": "The DFT code, phono3py 4.13 and FourPhonon 1.3, with our own scripts for the force constants", "known_error": "In our test of r²SCAN near 300 K on 44 crystals that are bonded in three dimensions, it lay typically 13% above single crystals' measured values and 50% above polycrystals', and one in ten was off by a factor of 2. None of those was a metal or a magnet, or held hydrogen."}, "notes": ["The conductivity is a mean over directions, for the perfect lattice as it is at 0 K, whether or not that survives to this temperature.", "The force constants were fitted to the forces in 68 randomly displaced supercells, with Born charges found by perturbation theory with PBEsol+U, on the crystal as relaxed in that, with a U of 3.9 eV on Mn.", "The strongest bonds set the cubic forces' share, which says little of a loosely held atom.", "The carriers' medians are weighted by the heat that each mode carries, and that of the free path needn't be the product of the other two. These medians follow whichever modes still carry the heat, so more scattering can raise them.", "The carriers' speed along a direction is only its part that way, and the figures that name no direction are of the mean.", "Branches are counted from the lowest at each wavevector.", "The phonons' mesh has 1,309 wavevectors, and a listed mode's share of the heat is that of all its equivalent wavevectors together. The modes nearest Γ also stand for the longer waves that the mesh misses, so their shares, and those of the lowest frequencies, depend on the mesh. The four-phonon rates are sampled at random, so the lifetime and share of a mode that is scattered mostly that way can be far off.", "Tunnelling between branches is in the conductivity, and is left out of the shares of the heat and of the medians.", "The crystal is taken as perfectly ordered, and any mixing of its elements on one kind of site, as in a solid solution, would usually lower the conductivity, and greatly if their masses differ widely.", "An element's sites are numbered in the order in which the structure lists them.", "The heat capacity and the diffusivity too are the vibrations' alone.", "Wavevectors q are in the reciprocal axes of the conventional cell.", "The remaining notes are on the crystal's structure and ground state.", "In our tests on oxides, the gap in r²SCAN with a U missed measured ones by 0.5 eV on average, and was about as often too wide as too narrow.", "r²SCAN+U can choose the wrong magnetic order, or give one to a crystal that really has none."], "structure": {"origin_choice": 2, "cell": {"a": 2.865, "b": 4.772, "c": 6.306}, "sites": [["Na", "2a", 0.25, 0.25, 0.122], ["Mn", "2a", 0.25, 0.25, 0.6238], ["O", "2b", 0.25, 0.75, 0.1727], ["O", "2b", 0.25, 0.75, 0.5839]], "relaxed_in": "r²SCAN+U (U = 1.7 eV on Mn)", "starting_structure": "a measured one from the Crystallography Open Database"}, "values": {"conductivity_W_per_m_K": 12, "conductivity_by_axis_W_per_m_K": {"a": 24, "b": 6.5, "c": 6.2}, "isotopically_pure_conductivity_W_per_m_K": 12, "conductivity_in_100_nm_grains_W_per_m_K": 8.8, "conductivity_by_axis_within_one_100_nm_grain_W_per_m_K": {"a": 18, "b": 4.5, "c": 3.9}, "frequency_below_which_heat_is_carried_in_100_nm_grains_cm-1": {"50%": 180, "90%": 458}, "percent_of_heat_by_the_lowest_three_branches_in_100_nm_grains": 40, "lattice_thermal_diffusivity_mm2_per_s": 4.0, "isochoric_heat_capacity_MJ_per_m3_K": 3.04, "heat_carriers": {"median_free_path_nm": 15, "median_speed_km_per_s": 3.7, "median_lifetime_ps": 3.7, "percent_of_heat_capacity_that_carries_half_the_heat": 2.5}, "heat_carriers_along_the_best_direction": {"median_speed_km_per_s": 3.5, "median_lifetime_ps": 3.0, "percent_of_heat_capacity_that_carries_half_the_heat": 2.9}, "heat_carriers_along_the_worst_direction": {"median_speed_km_per_s": 3.1, "median_lifetime_ps": 11, "percent_of_heat_capacity_that_carries_half_the_heat": 0.21}, "frequency_below_which_heat_is_carried_cm-1": {"50%": 136, "90%": 354}, "percent_of_heat_by_frequency_cm-1": {"0 to 100": 42, "100 to 200": 25, "200 to 300": 18, "300 to 400": 6, "400 to 500": 2, "500 to 600": 5, "over 600": 1}, "percent_of_heat_by_branch": {"1": 14, "2": 18, "3": 23, "4": 5, "5": 5, "6": 4, "7 to 24": 31}, "modes_that_carry_the_most_heat": [{"branch": 3, "at": "q = (1/17, 0, 0)", "equivalent_wavevectors": 2, "frequency_cm-1": 62, "speed_km_per_s": 8.9, "lifetime_ps": 59, "percent_of_heat": 5.3}, {"branch": 3, "at": "q = (1/17, 1/11, 0)", "equivalent_wavevectors": 4, "frequency_cm-1": 68, "speed_km_per_s": 8.2, "lifetime_ps": 31, "percent_of_heat": 4.1}, {"branch": 2, "at": "q = (1/17, 1/11, 1/7)", "equivalent_wavevectors": 8, "frequency_cm-1": 56, "speed_km_per_s": 4.6, "lifetime_ps": 33, "percent_of_heat": 2.5}, {"branch": 2, "at": "q = (1/17, 0, 1/7)", "equivalent_wavevectors": 4, "frequency_cm-1": 50, "speed_km_per_s": 4.7, "lifetime_ps": 42, "percent_of_heat": 2.0}, {"branch": 1, "at": "q = (1/17, 0, 0)", "equivalent_wavevectors": 2, "frequency_cm-1": 24, "speed_km_per_s": 3.5, "lifetime_ps": 130, "percent_of_heat": 1.9}, {"branch": 2, "at": "q = (0, 1/11, 0)", "equivalent_wavevectors": 2, "frequency_cm-1": 25, "speed_km_per_s": 3.9, "lifetime_ps": 120, "percent_of_heat": 1.8}, {"branch": 1, "at": "q = (0, 1/11, 0)", "equivalent_wavevectors": 2, "frequency_cm-1": 22, "speed_km_per_s": 3.5, "lifetime_ps": 140, "percent_of_heat": 1.8}, {"branch": 1, "at": "q = (1/17, 0, 1/7)", "equivalent_wavevectors": 4, "frequency_cm-1": 37, "speed_km_per_s": 3.6, "lifetime_ps": 52, "percent_of_heat": 1.4}], "heat_capacity_weighted_anharmonic_linewidth_percent_of_frequency": 2.4, "cubic_forces_at_classical_thermal_displacements_percent_of_harmonic": 16, "four_phonon_percent_of_heat_carrying_phonons_scattering": 18, "tunnelling_percent_of_conductivity": 3}, "ground_state": {"method": "r²SCAN+U", "program": "dft", "energy_above_hull_meV_per_atom": 0, "magnetic_order": "antiferromagnetic"}, "notes_on_the_results": {"notes": ["The forces are those of the antiferromagnetic state that was calculated, at 0 K. Its spins or orbitals then have less symmetry than the crystal, so the fit averages the force constants over their domains, and misses the harmonic forces by 2.2%. Heat that the spins carry is left out, and so is their scattering of phonons. That scattering would lower the lattice's part, above all where the spins are disordered. In our test at 300 K, MnF₂, MnO and MnTe, and NiO and Fe₂O₃ with a U, came out at 0.7 to 1.4 times their measured conductivities, but Cr₂O₃ at 3.4 times.", "The conductivity would be 35% higher without four-phonon scattering, and 3% lower in the relaxation-time approximation.", "Our own correction for the longest sound waves, which phono3py's mesh samples poorly, gives 10% of the conductivity.", "The grains' walls are taken to scatter every phonon. The conductivity in grains includes 0.39 W/(m K) of tunnelling, which was calculated again with the walls' scattering added to the modes' widths. The values by axis within one grain include tunnelling.", "Tunnelling isn't calculated again for the mean values without four-phonon scattering and with one isotope of each element, but is held at 0.38 W/(m K).", "By the fitted force constants, the lowest optical mode at Γ is 124 cm⁻¹, moving the atoms mostly along b, with 84% of its kinetic energy on O (84% on O2) and 15% on Mn; and the lowest mode of the waves that double the cell, at q = (0, 0, 1/2), is 83 cm⁻¹, moving the atoms mostly along b, with 59% of its kinetic energy on Mn and 36% on O (27% on O2). A mode can be low because its atoms are heavy, so these shares needn't show which atom is held most loosely.", "A separate calculation of its harmonic spectrum, by frozen waves, found no imaginary mode at its own wavevectors."]}, "run_times": {"this_property": ["Drawing of randomly displaced supercells: 2 s on 4 vCPUs (AMD EPYC).", "r²SCAN+U single point, 72 runs (spin-polarised): from 27 s (48 atoms, 2×2×2 k-mesh) to 7.2 min (64 atoms, 2×2×2 k-mesh) on 4 vCPUs, summing to 99 min.", "PBEsol+U single point, 5 runs (16 atoms, spin-polarised): from 4 s (32 k-points, light settings) to 21 s (216 k-points) on 4 vCPUs, summing to 51 s.", "PBEsol+U search for the lowest filling of the orbitals, 2 runs (16 atoms, 20 k-points, spin-polarised, light settings): 3 s each on 4 vCPUs (Intel Xeon 6975P-C).", "PBEsol+U relaxation (16 atoms, 60 k-points, spin-polarised, 6 steps): 22 s on 4 vCPUs (Intel Xeon Platinum 8488C).", "PBEsol+U single point with band energies, 3 runs (16 atoms, 216 k-points, spin-polarised): from 19 s (bands at 15 k-points) to 57 s (bands at 130 k-points) on 4 vCPUs, summing to 1.8 min.", "PBEsol+U DFPT permittivity and Born charges with their ground state (16 atoms, 5×5×5 k-mesh, 6×6×6 k-mesh for the field's response in a reduced basis, spin-polarised): 1.9 min on one H100 GPU.", "phono3py and FourPhonon, phonon Boltzmann transport with three-phonon scattering and randomly sampled four-phonon processes, after a fit of force constants to given forces (8 atoms, 1,309 three-phonon q-points): 5.1 min on 16 vCPUs (Intel Xeon).", "Together these used 8.2 vCPU-hours and 1.9 min of an H100."]}}